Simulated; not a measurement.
{"formula": "Zn7Ga", "space_group": "I4/mmm", "property": "orbital make-up of the electronic states", "method": {"name": "r²SCAN, with Löwdin's projections of the states", "program": "our DFT code", "known_error": "In our tests on 61 crystals, our DFT code and VASP agreed within 0.05 eV on a centre and 1 point on a share nine times in ten, but another choice of orbitals often changes a share by 10 to 60% of itself, and typically moves a centre by 0.1 eV, or by 0.3 for an early metal's d and 0.7 for a metal's p."}, "notes": ["Our DFT code projects the states on free atoms' orbitals, made orthogonal by Löwdin's method, and our own script averages over energy, so counts and shares are approximate.", "A shell's centre is the mean energy of the middle 80% of its filled states, over all its element's atoms, and its marks are the means around their 10% and 90% points. Its count includes its share of the bonds, so a formally empty shell has one too.", "In our tests against measurement (in arXiv:1505.05245 and arXiv:2007.11150), r²SCAN put the d states of Zn and Cd 1.6 to 3.2 eV too high.", "Energies are from the Fermi level, and states are counted down to −17 eV. A shell may have gaps between its marks, so its centre is a mean and needn't be a level. Weight in a distant band can pull a mark far out, and the centre too.", "Densities of states are of both spins, and are converged to about 5%, except beside narrow peaks and in dips. Those at the Fermi level are averaged over about 0.1 eV, so beside a steep edge they take in its tail."], "caution": "Some of these results are doubtful; see the notes after them.", "structure": {"cell": {"a": 3.888, "c": 15.565}, "sites": [["Zn", "2a", 0, 0, 0], ["Zn", "4e", 0, 0, 0.2498], ["Zn", "8g", 0, 0.5, 0.128], ["Ga", "2b", 0, 0, 0.5]], "relaxed_in": "r²SCAN", "starting_structure": "a calculated one from the Alexandria database"}, "values": {"filled_shells": {"Zn 3d": {"electrons_per_atom": 10.0, "centre_eV": -7.89, "lower_mark_eV": -8.5, "upper_mark_eV": -7.4}, "Ga 4s": {"electrons_per_atom": 1.7, "centre_eV": -6.59, "lower_mark_eV": -10.2, "upper_mark_eV": -1.7}, "Ga 4p": {"electrons_per_atom": 3.4, "centre_eV": -4.06, "lower_mark_eV": -8.6, "upper_mark_eV": -0.8}}, "states_at_the_fermi_level_per_eV_per_atom": 0.28, "mean_states_per_eV_per_atom_in_ranges_from_the_fermi_level": {"−1.5 to 0 eV": 0.29, "−0.3 to 0 eV": 0.29, "0 to 0.3 eV": 0.27, "0 to 1.5 eV": 0.27}, "shares_at_the_fermi_level_percent": {"Ga 4p": 16, "Ga 4s": 3, "Zn 3d": 3, "the rest": 78}, "states_at_the_fermi_level_per_eV_per_atom_of_its_element": {"Zn 3d": 0.009, "Ga 4s": 0.068, "Ga 4p": 0.36}}, "ground_state": {"method": "r²SCAN", "program": "our DFT code", "energy_above_hull_meV_per_atom": 47, "magnetic_order": "none"}, "notes_on_the_results": {"notes": ["Within 1.5 eV of the Fermi level the density of states, per eV and atom and averaged over about 0.1 eV, is highest (0.30) at −0.40 eV. Within 1.5 eV of the Fermi level it is lowest (0.25) at +0.90 eV.", "The rest of the states lies in shells that aren't named, such as most elements' outer s, or in no orbital, as between the atoms. At the Fermi level it is so large that the named shells are a poor description. Most metals' empty p shells aren't projected on, so their neighbours' counts and shares take in part of that weight."]}, "run_times": {"this_property": ["Our DFT code, r²SCAN single point with density of states (8 atoms, 10×10×10 k-mesh, 17×17×17 k-mesh for the density of states): 21 s on 16 vCPUs (AMD EPYC)."]}}